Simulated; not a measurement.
{"formula": "BaAu2Br8", "space_group": "I422", "property": "orbital make-up of the electronic states", "method": {"name": "r²SCAN+rVV10, with Löwdin's projections of the states", "program": "our DFT code", "known_error": "In our tests on 61 crystals, our DFT code and VASP agreed within 0.05 eV on a centre and 1 point on a share nine times in ten, but another choice of orbitals often changes a share by 10 to 60% of itself, and typically moves a centre by 0.1 eV, or by 0.3 for an early metal's d and 0.7 for a metal's p."}, "notes": ["Our DFT code projects the states on free atoms' orbitals, made orthogonal by Löwdin's method, and our own script averages over energy, so counts and shares are approximate.", "A shell's centre is the mean energy of the middle 80% of its filled states, over all its element's atoms, and its marks are the means around their 10% and 90% points. Its count includes its share of the bonds, so a formally empty shell has one too.", "Energies are from the valence-band top, and states are counted down to −12 eV, or −17 for Ba 5p and Br 4p. A shell may have gaps between its marks, so its centre is a mean and needn't be a level. Weight in a distant band can pull a mark far out, and the centre too.", "The shares of the highest filled and the lowest empty state are means over any states that are degenerate with them. Those within 0.3 eV can differ, since a flatter band nearby can outweigh that state.", "The rest of the states lies in shells that aren't named, such as most elements' outer s, or in no orbital, as between the atoms. Most metals' empty p shells aren't projected on, so their neighbours' counts and shares take in part of that weight.", "The empty d shell of Ba is projected on for the shares, and not for the counts.", "The d shell of Ba is wide enough to take in part of the neighbours' states, so its weight in the filled states can be too high.", "These states are calculated without spin–orbit coupling, which would split Au 5d, Ba 5p and Br 4p."], "caution": "The crystal's structure or ground state is in some doubt; see the notes after the results.", "structure": {"cell": {"a": 7.421, "c": 13.146}, "sites": [["Ba", "2a", 0, 0, 0], ["Au", "4d", 0, 0.5, 0.25], ["Br", "16k", 0.1549, 0.3185, 0.6208]], "relaxed_in": "r²SCAN+rVV10", "starting_structure": "a calculated one from the Alexandria database"}, "values": {"filled_shells": {"Ba 5p": {"electrons_per_atom": 6.0, "centre_eV": -11.57, "lower_mark_eV": -11.8, "upper_mark_eV": -11.5}, "Au 5d": {"electrons_per_atom": 9.2, "centre_eV": -3.81, "lower_mark_eV": -5.3, "upper_mark_eV": -1.5}, "Br 4p": {"electrons_per_atom": 5.4, "centre_eV": -1.59, "lower_mark_eV": -4.3, "upper_mark_eV": -0.3}}, "shares_within_0.3_eV_of_the_valence_band_top_percent": {"Br 4p": 97, "Au 5d": 1, "Ba 5d": 1, "the rest": 1}, "shares_within_0.3_eV_of_the_conduction_band_bottom_percent": {"Br 4p": 65, "Au 5d": 27, "Ba 5d": 3, "the rest": 4}, "shares_of_the_highest_filled_state_percent": {"Br 4p": 98, "Au 5d": 1}, "shares_of_the_lowest_empty_state_percent": {"Br 4p": 61, "Au 5d": 28, "Ba 5d": 6, "the rest": 5}}, "ground_state": {"method": "r²SCAN+rVV10", "program": "our DFT code", "energy_above_hull_meV_per_atom": 25, "magnetic_order": "none"}, "notes_on_the_results": {"notes": ["The highest energy at which Ba 5p holds most of the states is −11.54 eV, and the next band begins 5.95 eV above that.", "The remaining notes are on the crystal's structure and ground state.", "In our tests on compounds of Rh, Ir, Pd, Pt or Au with oxygen or a halogen, so narrow a gap in r²SCAN+rVV10 was typically 45 to 65% narrower than HSE06's, which may itself be too wide."]}, "run_times": {"this_property": ["Our DFT code, r²SCAN+rVV10 single point with density of states, 2 runs (11 atoms, 5×5×5 k-mesh, 9×9×9 k-mesh for the density of states): 32 to 38 s each on 16 vCPUs (Intel Xeon).", "Of these, the runs added for the analysis of the shells (methods run: r²SCAN+rVV10) used 10 vCPU-minutes.", "Of these, the runs added for the analysis of the band edges (methods run: r²SCAN+rVV10) used 8.5 vCPU-minutes.", "A calculation may also rest on runs that weren't added for it."]}}